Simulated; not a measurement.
{"formula": "SnTe", "space_group": "Pnma", "property": "point defect", "of": {"defect": "Li on Sn's site"}, "method": {"name": "HSE06 supercell at one k-point, with the atoms held where r²SCAN+rVV10 left them after a search in PBEsol, and corrected for its size", "program": "VASP 6.6.1, with our DFT code for the band gap and the permittivities, and pydefect 0.10.1 for the correction", "known_error": "Only two deep acceptors' levels were checked, which were 0.06 and 0.13 eV deeper than measured."}, "notes": ["Charges from +1 to −1 were calculated, in a supercell of 48 atoms whose images lie 9.5 Å apart. There, at one mean-value k-point, away from Γ, VASP relaxed ten defect structures with PBEsol, and then, with r²SCAN+rVV10, the best at each charge that the defect held. A relaxation stops, often at its first step in the second functional, once it is predicted to gain under 4 meV more in the first or 8 meV in the second, and that gain is counted. One that runs out of steps may have up to 50 meV left. The size correction (after Kumagai and Oba) uses a static permittivity of 26 to 54 by axis.", "Only the nearest neighbours are listed, so longer bonds may be left out.", "A shallow level's depth isn't the hybrid's own, since the model takes its mass and permittivity from the study in r²SCAN."], "caution": "Some of these results are doubtful; see the notes after them.", "structure": {"cell": {"a": 12.256, "b": 4.429, "c": 4.748}, "sites": [["Sn", "4c", 0.12, 0.25, 0.0922], ["Te", "4c", 0.358, 0.25, 0.0112]], "relaxed_in": "r²SCAN+rVV10", "starting_structure": "a calculated one from the Open Quantum Materials Database"}, "values": {"host_band_gap_eV": 0.47, "stable_charges": [0, -1], "transition_levels": [{"charges": "0/-1", "above_valence_band_eV": 0.0, "below_conduction_band_eV": 0.47, "kind": "shallow acceptor"}]}, "ground_state": {"method": "r²SCAN+rVV10", "program": "our DFT code", "energy_above_hull_meV_per_atom": 13, "magnetic_order": "none"}, "notes_on_the_results": {"notes": ["VASP then ran HSE06 on two of the defect's structures and on the perfect cell, with the atoms held. Those are the states that were stable in r²SCAN or might become so, and the hybrid hasn't tested any other charge. The valence-band top is the perfect cell's highest level, moved by r²SCAN's step from its k-point to the true top, and the gap of 0.5 eV is HSE06's by our DFT code. These values leave out spin–orbit coupling, which narrows the ground state's gap by 0.08 eV.", "As the Fermi level rises through the gap, the defect's charge goes from 0 to −1. (0/−1) is shallow: no deeper state of its hole was found, and a hydrogen-like model with a calculated band mass of 0.25 free-electron masses binds it by under 0.01 eV. No positive state was found to be stable in the gap.", "Counting from the valence-band top, the study from r²SCAN+rVV10's energies, in the same gap, has (0/−1) shallow, under 0.01 eV from the valence-band top by a hydrogen-like model.", "At a charge of −1, it has 4 Te at 2.73 to 3.66 Å, where Sn had 5 Te at 2.94 to 3.55 Å (of which 1 Te is now 3.79 Å away), and lies 0.4 Å off the site.", "In HSE06 some of the charge is in a band at a charge of 0, so that state is left out.", "These further numbers aren't settled. A state at a charge of 0 isn't counted, since some of the charge is in a band. If it is counted, then by HSE06's own states, at 0 and −1, (0/−1) lies 0.20 eV inside the valence band. The energy of so spread a hole depends on the cell. At its one k-point, the perfect crystal's highest filled level lies 0.37 eV below the valence-band top, and the hole gains up to 0.08 eV by exchange with itself.", "The remaining notes are on the crystal's structure and ground state.", "The crystal lies 13 meV per atom above another structure of this formula, a measured one (COD 4031692) in space group Fm-3m.", "In r²SCAN+rVV10, a gap as narrow as this crystal's is often half the real one, or less."]}, "run_times": {"this_property": ["Our DFT code, r²SCAN single point, 2 runs (8 atoms): 8 s (40 k-points) and 15 s (168 k-points) on 4 vCPUs (AMD EPYC).", "Our DFT code, r²SCAN single point with band energies (8 atoms, 100 k-points, bands at 121 k-points): 8 s on 16 vCPUs (AMD EPYC).", "Our DFT code, r²SCAN single point with band energies, 4 runs (8 atoms): from 10 s (72 k-points, bands at 4 k-points) to 14 s (100 k-points, bands at 10 k-points) on 4 vCPUs, summing to 48 s.", "Our DFT code, HSE06 single point with band energies (8 atoms, 72 k-points, bands at 8 k-points): 3.0 min on 16 vCPUs (AMD EPYC).", "Our DFT code, r²SCAN DFPT Γ-point phonons, permittivity and Born charges with their ground state (8 atoms, 168 k-points, further k-points of its own for the field's response): 1.7 min on 16 vCPUs (AMD EPYC).", "pydefect, finite-size charge corrections, 10 runs: 2 to 4 s each on 4 vCPUs, summing to 26 s.", "Its runs, timed or not, include those on the perfect crystal, and the semilocal search for the defect's structures."]}}